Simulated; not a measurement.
{"formula": "Ag3IBr2", "space_group": "Imm2", "property": "effective masses", "method": {"name": "r²SCAN+rVV10 without spin–orbit coupling or phonons, as the bare bands' conductivity masses, averaged over each edge's carriers at 300 K", "program": "The DFT code and BoltzTraP2 26.3.1", "known_error": "In our tests against HSE06 with spin–orbit coupling, r²SCAN's mean masses were 8% off for the electrons of 12 semiconductors and 13% off for the holes of nine, which were mostly too light."}, "notes": ["A carrier's mass is the harmonic mean over directions.", "The distance to the next band is the least at one k-point, among the states within 0.1 eV of the edge.", "Spin–orbit coupling on its heavy atoms can change the masses markedly.", "The remaining notes are on the crystal's structure and ground state.", "r²SCAN+rVV10 puts Cu's and Ag's filled d levels too high, so such a compound's gap is typically 1 to 2 eV too narrow, and can close.", "With spin–orbit coupling a gap in r²SCAN+rVV10 is usually too narrow, so it needn't be nearer the real one than the gap without."], "structure": {"cell": {"a": 4.54, "b": 13.547, "c": 6.077}, "sites": [["Ag", "2a", 0, 0, 0], ["Ag", "4d", 0, 0.3326, 0.0402], ["I", "2b", 0, 0.5, 0.7721], ["Br", "4d", 0, 0.1713, 0.7766]], "relaxed_in": "r²SCAN+rVV10", "starting_structure": "a calculated one from the Alexandria database"}, "values": {"electron_mass_mₑ": 0.23, "electron_density_of_states_mass_mₑ": 0.22, "effective_density_of_conduction_states_at_300_K_per_cm3": 2.6e+18, "conduction_bottom_at": "Γ", "distance_to_the_next_conduction_band_eV": 3.03, "hole_mass_mₑ": 1.2, "hole_masses_by_direction_mₑ": {"along a": 0.8, "along c": 1.3, "along b": 1.8}, "hole_density_of_states_mass_mₑ": 2.2, "effective_density_of_valence_states_at_300_K_per_cm3": 8.3e+19, "valence_top_at": "Γ", "distance_to_the_next_valence_band_eV": 0.0}, "ground_state": {"method": "r²SCAN+rVV10", "program": "dft", "energy_above_hull_meV_per_atom": 59, "magnetic_order": "none"}, "notes_on_the_results": {"notes": ["Two bands meet at the valence top, to within 5 meV."]}, "run_times": {"this_property": ["r²SCAN+rVV10 single point with band energies (6 atoms, 48 k-points, bands at 65 k-points): 10 s on 4 vCPUs (AMD EPYC).", "r²SCAN+rVV10 single point with band energies, 5 runs (6 atoms, 48 k-points): from 7 s (bands at 139 k-points) to 14 s (bands at 320 k-points) on 16 vCPUs (AMD EPYC), summing to 54 s.", "BoltzTraP2, band interpolation and Boltzmann transport (6 atoms, 4 bands, 654 irreducible k-points): 25 s on 4 vCPUs (AMD EPYC).", "Together these used 17 vCPU-minutes."]}}